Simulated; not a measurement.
{"formula": "PbS", "space_group": "Fm-3m", "property": "sound speeds, the Debye temperature, and rough estimates of the thermal conductivity", "method": {"name": "Christoffel's equation for sound, starting from the crystal as relaxed in BLYP", "program": "dft", "run_in": "BLYP", "by_quantity": ["Debye temperature, longitudinal speed of sound, transverse speed of sound: BLYP, from the elastic constants"], "in_general": "The elastic constants, from strained cells in the ground state's own method, give the speeds and the Debye temperature. Cahill's model gives the conductivity of a glass, and Slack's formula a rough one for the crystal, with no scattering calculated and the anharmonicity guessed from Poisson's ratio. In our test on 51 measured crystals, with r²SCAN's elastic constants, Slack's was typically off by a factor of 2.6, either way. The ground state's own program gives the stresses. Our own scripts fit the elastic constants to them, and apply the published formulas."}, "structure": {"cell": {"a": 6.137}, "sites": [["Pb", "4a", 0, 0, 0], ["S", "4b", 0.5, 0.5, 0.5]], "relaxed_in": "BLYP", "starting_structure": "a measured one from the Crystallography Open Database"}, "values": {"longitudinal_sound_speed_of_a_polycrystal_in_km/s": 3.48, "shear_sound_speed_of_a_polycrystal_in_km/s": 2.01, "Debye_mean_of_the_sound_speeds_in_km/s": 2.21, "highest_sound_speed_in_any_direction_in_km/s": 3.87, "lowest_sound_speed_in_any_direction_in_km/s": 1.74, "acoustic_impedance_of_a_polycrystal_in_MRayl": 23.9, "Debye_temperature_from_the_elastic_constants_in_K": 214, "least_lattice_thermal_conductivity_at_300_K_by_Cahill's_model_in_W/(m_K)": 0.43, "lattice_thermal_conductivity_at_300_K_by_Slack's_formula_in_W/(m_K)": 10.9}, "notes_on_the_results": {"notes": ["Sound, from the elastic constants by the DFT code's BLYP: in a polycrystal 3.48 km/s lengthwise and 2.01 in shear, from a bulk modulus of 46.1 GPa, a shear modulus of 27.9 GPa and a density of 6.88 g/cm³. Its acoustic impedance is 23.9 MRayl.", "The three waves' speeds in km/s are 3.87, 1.74 and 1.74 along a. Over all directions they range from 1.74 to 3.87.", "Debye temperature: 214 K, from a mean speed of 2.21 km/s, which is over the single crystal's directions and weights the slowest waves most.", "Cahill's model gives 0.43 W/(m K) at 300 K for the conductivity that its lattice would have as a glass, which is roughly the least that it could have.", "Slack's formula gives 11 W/(m K) at 300 K, for 2 atoms in the primitive cell and a Grüneisen parameter of 1.49, which is only guessed from Poisson's ratio, 0.25. No scattering of phonons was calculated."]}, "run_times": {"this_calculation": ["BLYP relaxation in a fixed cell for the elastic constants, 2 runs (2 atoms, 7×7×7 k-mesh, 1 step): 2 s each on 4 vCPUs (Intel Xeon)."]}}